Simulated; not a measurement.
{"formula": "Zr3O3N2", "space_group": "Cm", "property": "point defect", "of": {"defect": "N on O's site", "site": ["O", "2a", 0.5504, 0, 0.0058]}, "method": {"name": "HSE06 supercell at one k-point, with the atoms held where r²SCAN left them after a search in PBEsol, and corrected for its size", "program": "VASP 6.6.1, with our DFT code for the band gap and the permittivities, and pydefect 0.10.1 for the correction", "known_error": "This sort of defect wasn't checked systematically, but donors' levels deeper than 0.1 eV were 0.3 eV from measured ones on average, and anion vacancies' 0.5 eV; it binds localised holes less deeply than our study in r²SCAN, by up to 2 eV in the widest gaps."}, "notes": ["Only the nearest neighbours are listed, so longer bonds may be left out.", "The remaining notes are on the crystal's structure and ground state.", "The gap in r²SCAN is typically 20 to 30% too narrow, by our tests."], "caution": "Some of these results are doubtful; see the notes after them.", "values": {"host_band_gap_eV": 3.88, "stable_charges": [0, -1], "further_charges_may_be_stable": true, "transition_levels": [{"charges": "0/-1", "above_valence_band_eV": null, "below_conduction_band_eV": null}]}, "structure": {"cell": {"a": 10.599, "b": 4.053, "c": 10.655, "beta": 90.39}, "sites": [["Zr", "2a", 0, 0, 0], ["Zr", "2a", 0.0025, 0, 0.3707], ["Zr", "2a", 0.0473, 0, 0.6823], ["Zr", "2a", 0.665, 0, 0.1903], ["Zr", "2a", 0.7147, 0, 0.4939], ["Zr", "2a", 0.7173, 0, 0.8711], ["O", "2a", 0.5504, 0, 0.0058], ["O", "2a", 0.6104, 0, 0.6866], ["O", "2a", 0.8093, 0, 0.046], ["O", "2a", 0.8124, 0, 0.3187], ["O", "2a", 0.8975, 0, 0.8155], ["O", "2a", 0.9018, 0, 0.5503], ["N", "2a", 0.0934, 0, 0.1785], ["N", "2a", 0.1531, 0, 0.8607], ["N", "2a", 0.1578, 0, 0.516], ["N", "2a", 0.5596, 0, 0.3595]], "relaxed_in": "r²SCAN", "starting_structure": "a calculated one from the Materials Project"}, "ground_state": {"method": "r²SCAN", "program": "our DFT code", "energy_above_hull_meV_per_atom": 3, "magnetic_order": "none"}, "notes_on_the_results": {"notes": ["Charges from +1 to −1 were calculated, in a supercell of 80 atoms whose images lie 10.6 Å apart. There, at one mean-value k-point, away from Γ, VASP relaxed eleven defect structures with PBEsol, and then, with r²SCAN, the best at each charge that the defect held. A relaxation stops, often at its first step in the second functional, once it is predicted to gain under 4 meV more in the first or 8 meV in the second, and that gain is counted. One that runs out of steps may have up to 50 meV left. The size correction (after Kumagai and Oba) uses a static permittivity of 13 to 25 by axis. Of three sites it is on the one that is lowest at a charge of −1, by 0.60 and 0.83 eV in PBEsol. Its other charges were started only there, and on another site its levels may differ. Of the six sites that O has, only three were calculated.", "VASP then ran HSE06 on two of the defect's structures and on the perfect cell, with the atoms held. Those are the states that were stable in r²SCAN or might become so, and the hybrid hasn't tested any other charge. The valence-band top is the perfect cell's highest level, moved by r²SCAN's step from its k-point to the true top, and the gap of 3.9 eV is HSE06's by our DFT code.", "A carrier is widely spread in the hybrid. In so small a cell its exchange with itself and the size correction then make its level too deep, so that isn't settled. In our tests such acceptors came out 0.15 to 0.35 eV deeper than measured.", "As the Fermi level rises through the gap, the defect's charge goes from 0 to −1. (0/−1) isn't settled, and came out 0.34 eV above the valence-band top and 3.54 eV below the conduction-band bottom. No positive state was found to be stable in the gap (but no starting structure put a second hole into the first one's distortion).", "Counting from the valence-band top, the study from r²SCAN's energies, in the same gap, has (0/−1) at 0.43 eV. That study's energy at a charge of 0 isn't plain r²SCAN's, whose self-interaction tends to spread a carrier. The trapped hole's energy is taken from its orbital, as calculated in the same structure without that carrier.", "At a charge of −1, it has 4 Zr at 2.05 to 2.23 Å, where O had 4 Zr at 2.10 to 2.30 Å. At a charge of 0, with one unpaired electron and 46% of the atoms' spin on two N, it has 4 Zr at 2.06 to 2.22 Å, where O had 4 Zr at 2.10 to 2.30 Å.", "At a charge of 0 a carrier has a wide orbital, which in so small a cell gains up to 0.11 eV too much by exchange with itself, so it may be bound that much less. With self-interaction taken out, the study in r²SCAN traps a hole 0.43 eV from the valence-band top, at a charge of 0. Methods can differ by half an eV or more on such a carrier, even on one structure.", "HSE06 often makes so wide a gap too narrow, by a few tenths of an eV or, in the widest, by over 2 eV, so levels may lie further from one edge or both than is given, and one just inside the true gap may be missed."]}, "run_times": {"this_property": ["Our DFT code, r²SCAN single point (16 atoms, 48 k-points): 8 s on 4 vCPUs (AMD EPYC).", "Our DFT code, HSE06 single point with band energies (16 atoms, 24 k-points, bands at 4 k-points): 72 s on 16 vCPUs (AMD EPYC).", "Our DFT code, r²SCAN single point with band energies (16 atoms, 98 k-points, bands at 4 k-points): 15 s on 4 vCPUs (AMD EPYC).", "Our DFT code, r²SCAN DFPT Γ-point phonons, permittivity and Born charges with their ground state (16 atoms, 48 k-points, further k-points of its own for the field's response): 48 s on 16 vCPUs (AMD EPYC).", "pydefect, finite-size charge corrections, 20 runs: 2 to 3 s each on 4 vCPUs, summing to 53 s.", "Its runs, timed or not, include those on the perfect crystal, and the semilocal search for the defect's structures."]}}